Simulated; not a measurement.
{"material": "amorphous SiO₂/largely crystalline HfO₂ with an oxide layer of 75% V and 25% Zr", "family": "dipole layers between amorphous silica and largely crystalline hafnia", "design": {"dopant": "Zr", "codopant": "V", "share": 75}, "added_cations_1e14_per_cm2": {"V": 5.44, "Zr": 1.81}, "method": "Learned potentials made this structure. NEP89 quenched the two films, and PET-MAD relaxed them, and then, with every mass set to 25 u, melted the middle of the stack at 5000 K, held it at 3200 K for 4.5 ps, cooled it to 1400 K in 9 ps and then to 100 K, and relaxed it. r²SCAN at 500 eV (PAW, Γ point, dipole correction) then relaxed it for up to 12 steps, towards 0.12 eV/Å. Atoms tagged 0 stayed where the potentials put them, and those tagged 2 moved as one body. The undoped stacks' and crystalline oxides' values were calculated beforehand in the DFT code, with the same PAW files. A threshold shift is the vacuum step of a blank, which is the same stack with a layer of HfO₂, less this stack's.", "check_against_measurements": "This method missed its check: for six elements, differences between mean shifts were 0.32 V off, where 0.25 was allowed and predicting no change gives 0.44. That supports a large change's direction, and not its size. The other quantities are unchecked. No measured shift was compared for V. No measured shift was compared for Zr.", "limits": "There is no silicon channel, gate metal or fixed charge, and the layer was put at the interface by hand. The potentials have no explicit long-range electrostatics. PET-MAD's energies favour large dipoles more than r²SCAN's do, so it probably exaggerates differences between layers. The slab's free faces can set its gap. The melt's height is fixed by an assumed volume for each oxide, which the added thickness mostly repeats.", "note": "This is one small glass. Its step scatters from glass to glass by 0.6 to 1.2 V, depending on the layer, so only the mean of many is a prediction. A state's shares are as the DFT code divides it among the atoms, and another division would give other shares.", "zero_of_the_shifts": "The blank only adds HfO₂ to HfO₂, which should shift nothing, yet its vacuum step lies 0.26 ± 0.05 V from that of the stack with no layer, for an unknown cause. So the zero of these shifts is unsure by about that much, and those from the blank were mostly more negative than the measured ones. This layer's mean shift is negative from the blank and positive from the stack with no layer, so the calculation doesn't show which way it moves a threshold.", "threshold_shift_of_all_cells_V": {"mean": -0.141, "standard_error": 0.065, "cells": 125, "mean_from_the_stack_with_no_layer": 0.126}, "r2SCAN": {"vacuum_step_hafnia_less_silica_eV": 0.221, "slab_gap_eV": 1.3, "highest_filled_state_shares": {"Si": 0.0, "O": 0.95, "Hf": 0.05, "V": 0.0, "Zr": 0.0}, "lowest_empty_state_shares": {"Si": 0.01, "O": 0.27, "Hf": 0.0, "V": 0.7, "Zr": 0.02}, "threshold_shift_V": -1.729, "largest_force_left_eV_per_angstrom": 0.101, "dopants": {"V": {"effective_coordination_number": 3.91, "oxygen_bond_angstrom": 1.742, "share_of_its_oxygens_on_Si": 0.12, "share_of_its_oxygens_on_Hf": 0.68}, "Zr": {"effective_coordination_number": 4.89, "oxygen_bond_angstrom": 2.037, "share_of_its_oxygens_on_Si": 0.3, "share_of_its_oxygens_on_Hf": 0.3}}, "Si_O_Si_bridges": 44, "oxygens_on_one_Si": 8, "O_O_bonds": 0}, "structure_from_the_learned_potentials": {"cell_angstrom": [10.5, 10.5, 30.0], "elements": "Si O O O O O O Si O Si O O Si O Si Si O O O O O O O Si O Si Si Si O Si O O Si O Si O O O Si Si O O O O O O Si Si O O O O O O Si Si O O O O O Si Si O O O O Si O Si O Si O Hf Hf O Hf Hf Hf O O Hf Hf O O Hf Hf O Hf O O O O O O O Hf O Hf Hf O O O Hf O O O O O O Hf O O Hf O O O Hf O O O Hf O O O Hf O Hf O O O O O O O Hf Hf O Hf Hf O O O O O O O V O O O O O O O O O O Zr O V O O V O V V Zr O V O", "tags": "000101010101000101100110101010011100000101101001111000110010110010111110122221212221221211212122211112212211221111111222222112211121212112212111111111111111111111111111111", "positions_angstrom": [[4.192, 7.309, 6.389], [10.113, 2.678, 7.065], [5.676, 0.878, 5.267], [10.432, 7.015, 18.387], [7.445, 2.252, 6.772], [4.374, 5.466, 12.757], [2.158, 2.069, 6.544], [6.509, 8.248, 13.229], [2.629, 6.923, 6.162], [10.294, 0.536, 11.626], [1.363, 6.406, 8.49], [2.764, 5.339, 10.616], [7.486, 5.762, 8.723], [6.693, 7.176, 8.61], [5.198, 10.013, 6.086], [8.042, 0.369, 9.791], [8.448, 8.192, 6.522], [7.748, 5.432, 10.286], [9.134, 7.594, 11.191], [10.499, 6.681, 6.122], [5.989, 3.708, 5.399], [2.496, 2.46, 11.128], [1.32, 7.659, 10.604], [3.377, 1.341, 7.339], [4.633, 9.897, 17.637], [1.363, 6.176, 6.862], [3.971, 2.167, 11.697], [5.959, 2.256, 6.149], [5.298, 8.186, 14.273], [1.162, 3.162, 7.225], [6.44, 9.789, 7.107], [8.928, 5.412, 12.652], [1.467, 6.119, 10.072], [6.466, 0.471, 10.028], [8.837, 1.728, 7.37], [5.156, 6.067, 6.03], [8.263, 9.516, 8.926], [6.666, 4.734, 7.769], [5.213, 7.354, 9.227], [0.053, 5.401, 12.527], [4.788, 8.552, 5.483], [9.536, 0.568, 15.809], [5.055, 6.012, 10.128], [4.737, 2.256, 7.249], [4.77, 3.502, 11.162], [1.644, 3.34, 8.781], [6.424, 5.077, 6.175], [5.514, 10.042, 10.947], [4.377, 0.652, 11.287], [3.852, 2.121, 13.314], [8.753, 0.346, 11.223], [8.926, 6.031, 8.04], [8.643, 1.626, 8.977], [3.774, 10.405, 6.755], [8.374, 8.031, 15.605], [8.11, 6.352, 11.582], [4.245, 7.67, 7.987], [7.83, 5.786, 5.675], [5.048, 8.691, 10.171], [1.404, 4.589, 6.539], [0.486, 7.043, 12.956], [0.135, 8.026, 11.631], [8.938, 6.659, 6.529], [8.978, 0.225, 6.757], [2.369, 10.209, 13.609], [2.813, 1.052, 8.836], [0.298, 5.317, 10.905], [1.838, 1.996, 9.753], [0.556, 1.157, 10.322], [4.254, 5.07, 11.176], [6.751, 6.973, 12.204], [8.029, 9.513, 7.315], [3.848, 1.57, 20.61], [9.617, 1.665, 24.306], [4.369, 9.498, 23.205], [0.87, 8.059, 24.73], [6.118, 1.663, 24.307], [9.784, 5.468, 17.501], [9.617, 6.914, 24.305], [4.844, 9.61, 20.783], [2.619, 8.382, 22.913], [7.867, 9.501, 23.208], [2.618, 6.911, 24.302], [6.784, 1.209, 16.63], [0.864, 5.619, 24.672], [0.868, 4.248, 23.204], [0.924, 8.473, 19.427], [7.863, 5.621, 24.679], [9.486, 0.517, 20.571], [1.004, 7.223, 20.903], [7.869, 2.813, 24.732], [5.402, 4.768, 18.712], [6.118, 3.134, 22.917], [5.605, 5.475, 15.469], [7.869, 8.063, 24.733], [4.367, 8.06, 24.731], [7.866, 4.251, 23.207], [2.199, 2.29, 18.999], [6.385, 6.0, 17.388], [6.295, 0.567, 20.693], [0.801, 9.946, 21.042], [2.618, 3.131, 22.912], [4.366, 2.81, 24.731], [4.709, 8.342, 19.228], [7.863, 0.372, 24.681], [9.606, 0.412, 22.721], [7.895, 4.638, 17.869], [7.548, 9.0, 16.565], [0.87, 2.81, 24.73], [2.613, 0.407, 22.72], [4.207, 8.72, 15.907], [4.363, 2.198, 17.464], [2.236, 8.836, 16.15], [4.062, 3.213, 19.262], [4.405, 6.982, 20.828], [2.358, 10.263, 19.224], [3.182, 6.835, 14.909], [0.868, 9.498, 23.204], [9.616, 8.386, 22.917], [6.113, 0.411, 22.721], [0.864, 0.369, 24.674], [4.368, 4.249, 23.204], [2.614, 5.657, 22.72], [6.021, 2.172, 19.259], [4.38, 4.345, 21.04], [6.118, 6.911, 24.306], [6.112, 5.66, 22.719], [5.932, 5.66, 20.601], [7.879, 9.811, 21.105], [1.206, 4.387, 21.065], [4.368, 0.368, 24.676], [9.75, 9.707, 18.894], [6.119, 8.384, 22.918], [6.758, 10.365, 18.804], [9.605, 5.661, 22.72], [7.934, 3.222, 19.416], [8.431, 0.005, 17.567], [9.617, 3.136, 22.917], [2.618, 1.662, 24.304], [2.575, 6.099, 20.637], [4.367, 5.618, 24.675], [9.867, 4.154, 19.336], [7.556, 4.504, 20.921], [0.612, 1.94, 20.579], [1.586, 1.846, 15.191], [4.9, 7.403, 17.221], [0.519, 5.934, 15.768], [10.328, 1.594, 14.768], [10.312, 1.381, 13.008], [0.736, 3.98, 17.335], [0.313, 9.554, 12.024], [9.826, 3.111, 15.132], [8.213, 6.547, 16.309], [6.453, 7.089, 19.198], [7.954, 1.864, 20.982], [0.927, 4.475, 13.446], [9.937, 8.434, 15.537], [8.978, 1.635, 18.688], [1.315, 4.046, 15.447], [4.248, 0.263, 15.298], [3.045, 0.947, 14.374], [6.284, 9.563, 12.292], [7.903, 8.221, 14.06], [5.541, 0.977, 17.686], [2.509, 4.684, 19.102], [4.209, 5.51, 14.532], [1.001, 3.597, 19.568], [1.148, 7.682, 15.044], [3.32, 4.2, 15.139], [2.219, 0.912, 20.391], [2.787, 7.678, 19.073]]}, "structure_after_r2SCAN": {"cell_angstrom": [10.5, 10.5, 30.0], "elements": "Si O O O O O O Si O Si O O Si O Si Si O O O O O O O Si O Si Si Si O Si O O Si O Si O O O Si Si O O O O O O Si Si O O O O O O Si Si O O O O O Si Si O O O O Si O Si O Si O Hf Hf O Hf Hf Hf O O Hf Hf O O Hf Hf O Hf O O O O O O O Hf O Hf Hf O O O Hf O O O O O O Hf O O Hf O O O Hf O O O Hf O O O Hf O Hf O O O O O O O Hf Hf O Hf Hf O O O O O O O V O O O O O O O O O O Zr O V O O V O V V Zr O V O", "tags": "000101010101000101100110101010011100000101101001111000110010110010111110122221212221221211212122211112212211221111111222222112211121212112212111111111111111111111111111111", "positions_angstrom": [[4.192, 7.309, 6.389], [10.113, 2.678, 7.065], [5.676, 0.878, 5.267], [10.606, 7.299, 18.23], [7.445, 2.252, 6.772], [4.439, 5.47, 12.709], [2.158, 2.069, 6.544], [6.584, 8.34, 13.164], [2.629, 6.923, 6.162], [10.297, 0.573, 11.616], [1.363, 6.406, 8.49], [2.782, 5.379, 10.603], [7.486, 5.762, 8.723], [6.693, 7.176, 8.61], [5.198, 10.013, 6.086], [8.042, 0.373, 9.789], [8.448, 8.192, 6.522], [7.771, 5.446, 10.286], [9.168, 7.624, 11.155], [10.499, 6.681, 6.122], [5.989, 3.708, 5.399], [2.497, 2.466, 11.124], [1.348, 7.707, 10.582], [3.377, 1.341, 7.339], [4.756, 10.143, 17.508], [1.363, 6.176, 6.862], [4.006, 2.209, 11.624], [5.959, 2.256, 6.149], [5.381, 8.297, 14.21], [1.162, 3.162, 7.225], [6.44, 9.789, 7.107], [8.97, 5.462, 12.648], [1.486, 6.158, 10.071], [6.46, 0.497, 9.959], [8.837, 1.728, 7.37], [5.156, 6.067, 6.03], [8.263, 9.516, 8.926], [6.666, 4.734, 7.769], [5.213, 7.354, 9.227], [0.094, 5.459, 12.522], [4.788, 8.552, 5.483], [9.667, 0.713, 15.751], [5.079, 6.015, 10.102], [4.737, 2.256, 7.249], [4.779, 3.522, 11.021], [1.644, 3.34, 8.781], [6.424, 5.077, 6.175], [5.514, 10.072, 10.89], [4.386, 0.684, 11.242], [3.979, 2.278, 13.24], [8.755, 0.364, 11.22], [8.926, 6.031, 8.04], [8.643, 1.626, 8.977], [3.774, 10.405, 6.755], [8.501, 8.26, 15.492], [8.148, 6.384, 11.568], [4.245, 7.67, 7.987], [7.83, 5.786, 5.675], [5.038, 8.706, 10.148], [1.404, 4.589, 6.539], [0.524, 7.093, 12.922], [0.16, 8.072, 11.608], [8.938, 6.659, 6.529], [8.978, 0.225, 6.757], [2.521, 10.396, 13.482], [2.813, 1.052, 8.836], [0.319, 5.362, 10.896], [1.838, 1.999, 9.751], [0.555, 1.158, 10.292], [4.273, 5.079, 11.143], [6.8, 7.029, 12.183], [8.029, 9.513, 7.315], [4.017, 1.883, 20.52], [9.762, 1.987, 24.2], [4.515, 9.82, 23.099], [1.016, 8.382, 24.623], [6.263, 1.985, 24.2], [9.913, 5.726, 17.439], [9.762, 7.236, 24.198], [4.981, 9.917, 20.665], [2.764, 8.704, 22.806], [8.012, 9.823, 23.102], [2.764, 7.233, 24.196], [6.909, 1.453, 16.516], [1.01, 5.941, 24.565], [1.014, 4.57, 23.097], [1.072, 8.755, 19.331], [8.008, 5.943, 24.572], [9.633, 0.807, 20.49], [1.144, 7.498, 20.778], [8.014, 3.136, 24.626], [5.564, 5.042, 18.617], [6.264, 3.456, 22.81], [5.699, 5.646, 15.407], [8.015, 8.385, 24.626], [4.513, 8.382, 24.624], [8.012, 4.573, 23.1], [2.374, 2.588, 18.912], [6.524, 6.261, 17.313], [6.432, 0.875, 20.599], [0.949, 10.247, 20.94], [2.764, 3.453, 22.805], [4.511, 3.132, 24.624], [4.871, 8.631, 19.144], [8.009, 0.694, 24.574], [9.752, 0.734, 22.615], [8.031, 4.895, 17.762], [7.683, 9.253, 16.432], [1.016, 3.132, 24.624], [2.759, 0.729, 22.614], [4.328, 8.926, 15.833], [4.508, 2.454, 17.362], [2.36, 9.013, 16.012], [4.231, 3.501, 19.177], [4.566, 7.286, 20.717], [2.504, 10.573, 19.134], [3.276, 6.921, 14.822], [1.014, 9.82, 23.098], [9.762, 8.708, 22.811], [6.259, 0.733, 22.614], [1.01, 0.691, 24.567], [4.513, 4.571, 23.097], [2.76, 5.979, 22.613], [6.174, 2.451, 19.136], [4.526, 4.662, 20.933], [6.264, 7.234, 24.199], [6.258, 5.982, 22.612], [6.095, 5.962, 20.513], [8.014, 10.115, 20.989], [1.362, 4.684, 20.935], [4.514, 0.691, 24.57], [9.868, 9.955, 18.819], [6.264, 8.707, 22.811], [6.851, 10.614, 18.703], [9.751, 5.983, 22.613], [8.082, 3.507, 19.328], [8.544, 0.233, 17.527], [9.763, 3.458, 22.811], [2.764, 1.984, 24.197], [2.738, 6.395, 20.535], [4.513, 5.94, 24.569], [9.991, 4.428, 19.25], [7.701, 4.797, 20.815], [0.758, 2.237, 20.441], [1.69, 1.976, 15.125], [5.003, 7.624, 17.141], [0.596, 6.07, 15.673], [10.441, 1.728, 14.712], [10.361, 1.484, 12.948], [0.888, 4.204, 17.319], [0.33, 9.597, 12.024], [9.939, 3.238, 15.107], [8.346, 6.796, 16.22], [6.624, 7.374, 19.083], [8.105, 2.158, 20.882], [1.01, 4.546, 13.412], [10.07, 8.631, 15.364], [9.082, 1.886, 18.57], [1.415, 4.178, 15.425], [4.395, 0.455, 15.192], [3.166, 1.115, 14.296], [6.334, 9.627, 12.205], [7.995, 8.383, 13.952], [5.672, 1.229, 17.574], [2.682, 4.992, 18.972], [4.302, 5.598, 14.489], [1.167, 3.904, 19.432], [1.262, 7.807, 14.966], [3.426, 4.29, 15.125], [2.37, 1.213, 20.307], [2.938, 7.986, 18.979]]}, "run_times": ["melt and quench of 2 cells with the learned potential PET-MAD, 64 runs (171 atoms): 2,370 to 6,006 s each on 4 vCPUs (AMD EPYC, Intel Xeon).", "r²SCAN relaxation, 128 runs (171 atoms): 114 to 1,258 s each on 16 vCPUs (AMD EPYC, Intel Xeon).", "HSE06 single point, 3 runs (171 atoms): 1,173 to 1,382 s each on 16 vCPUs (Intel Xeon)."]}